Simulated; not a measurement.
{"formula": "NbMnAs", "space_group": "Pnma", "property": "orbital make-up of the electronic states", "method": {"name": "r²SCAN, with Löwdin's projections of the states", "program": "our DFT code", "known_error": "In our tests on 61 crystals, our DFT code and VASP agreed within 0.05 eV on a centre and 1 point on a share nine times in ten, but another choice of orbitals often changes a share by 10 to 60% of itself, and typically moves a centre by 0.1 eV, or by 0.3 for an early metal's d and 0.7 for a metal's p."}, "notes": ["Our DFT code projects the states on free atoms' orbitals, made orthogonal by Löwdin's method, and our own script averages over energy, so counts and shares are approximate.", "A shell's centre is the mean energy of the middle 80% of its filled states, over all its element's atoms, and its marks are the means around their 10% and 90% points. Its count includes its share of the bonds, so a formally empty shell has one too.", "Energies are from the Fermi level, and states are counted down to −12 eV, or −17 for Nb 4d, As 4s and As 4p. A shell may have gaps between its marks, so its centre is a mean and needn't be a level. Weight in a distant band can pull a mark far out, and the centre too.", "Densities of states are of both spins, and are converged to about 5%, except beside narrow peaks and in dips. Those at the Fermi level are averaged over about 0.1 eV, so beside a steep edge they take in its tail.", "The rest of the states lies in shells that aren't named, such as most elements' outer s, or in no orbital, as between the atoms. Most metals' empty p shells aren't projected on, so their neighbours' counts and shares take in part of that weight.", "The remaining notes are on the crystal's structure and ground state.", "r²SCAN can give a metal moments that are too large, or that the real one lacks, and can choose the wrong order."], "structure": {"cell": {"a": 6.418, "b": 3.609, "c": 7.787}, "sites": [["Nb", "4c", 0.0362, 0.25, 0.1629], ["Mn", "4c", 0.1409, 0.25, 0.562], ["As", "4c", 0.2648, 0.25, 0.8649]], "relaxed_in": "r²SCAN", "starting_structure": "a calculated one from the Alexandria database"}, "values": {"filled_shells": {"Nb 4d": {"electrons_per_atom": 4.5, "centre_eV": -2.87, "lower_mark_eV": -7.1, "upper_mark_eV": -0.6}, "Mn 3d": {"electrons_per_atom": 5.8, "centre_eV": -2.5, "lower_mark_eV": -4.9, "upper_mark_eV": -0.8}, "As 4s": {"electrons_per_atom": 1.5, "centre_eV": -12.9, "lower_mark_eV": -13.5, "upper_mark_eV": -10.5}, "As 4p": {"electrons_per_atom": 3.7, "centre_eV": -5.2, "lower_mark_eV": -6.9, "upper_mark_eV": -2.7}}, "states_at_the_fermi_level_per_eV_per_atom": 0.45, "mean_states_per_eV_per_atom_in_ranges_from_the_fermi_level": {"−1.5 to 0 eV": 0.65, "−0.3 to 0 eV": 0.48, "0 to 0.3 eV": 0.48, "0 to 1.5 eV": 0.7}, "shares_at_the_fermi_level_percent": {"Nb 4d": 53, "Mn 3d": 36, "As 4p": 6, "As 4s": 1, "the rest": 5}, "states_at_the_fermi_level_per_eV_per_atom_of_its_element": {"Nb 4d": 0.72, "Mn 3d": 0.49, "As 4s": 0.013, "As 4p": 0.076}}, "ground_state": {"method": "r²SCAN", "program": "our DFT code", "energy_above_hull_meV_per_atom": 2, "magnetic_order": "antiferromagnetic"}, "notes_on_the_results": {"notes": ["Within 1.5 eV of the Fermi level the density of states, per eV and atom and averaged over about 0.1 eV, is highest (1.17) at the upper end of that range. Within 1.5 eV of the Fermi level it is lowest (0.44) at +0.05 eV."]}, "run_times": {"this_property": ["Our DFT code, r²SCAN single point with density of states (12 atoms, 300 k-points, 1,620-point k-mesh for the density of states, spin-polarised): 1.9 min on 16 vCPUs (AMD EPYC)."]}}